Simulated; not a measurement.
{"material": "amorphous Y₀.₇La₀.₃O₁.₅ on GaN", "family": "amorphous insulators on GaN and silicon carbide", "design": {"channel": "GaN", "host": "Y", "guest": "La", "share": 0.3, "nitrogen": 0}, "what": "one periodic stack of amorphous Y₀.₇La₀.₃O₁.₅ and GaN(0001), with two interfaces", "formula": "Ga120La12Y28H18N120O69", "method": "Quenched from the melt with the learned potential PET-MAD, and partly relaxed in r²SCAN with the channel's inner planes held. The barriers use this stack's line-up, HSE06 edges for the channel, and dielectric-dependent PBE0 edges for the vibrating glass. The channel is two mirrored halves, whose backs are capped with hydrogen and face each other across a gap.", "check_against_measurements": {"summary": "Barriers for holes were compared with 18 photoemission values from three groups, mostly of simple oxides on GaN. A change of insulator within one group's values was 0.63 eV off, against 1.03 eV for predicting no change, but among the metal oxides alone it was hardly better than predicting no change. Barriers for electrons failed the same check (1.6 eV off, no better than no change), and oxynitrides, the interface's own dipole and the other properties are unchecked.", "properties": {"barrier for holes": {"bar": "missed, with an error in a change of 0.63 eV, where 0.5 was allowed and predicting no change gives 1.03", "least_change_taken_as_resolved": "0.65 eV"}}, "failed": {"barrier for electrons": "an error in a change of 1.63 eV, against a bar of 0.50 and 1.60 for predicting no change"}}, "known_limit": "Against 12 measured cases on GaN and SiC, ten of this method's conduction edges were within about 0.8 eV, as often high as low. MgO's was about 3 eV too low, and that of an oxide of Al and Ti 1.5 eV too high. So a change in the barrier for electrons between insulators was no better than predicting none.", "caveats": ["By our own rule, a cell is partly crystallised if its cations' strongest Bragg peak is over half a perfect crystal's. Glassy ones have 0.15 to 0.4 of it, and some lie between.", "The hybrid's gaps of these glasses can miss those of real films by about 2 eV either way. Silica's is 9.9 eV against a measured 8.9 (Afanas'ev and Stesmans, 2000), and MgO's barriers on GaN are 2.3 eV for holes and 0.1 for electrons, against a measured 1.2 and 2.8 (Supardan and colleagues, 2019)."], "quench_ps": 13.8, "partly_crystallised": false, "strongest_bragg_peak_of_the_cations": 0.307, "barriers_ev": {"electrons": 1.921, "holes": 0.352}, "r2scan_gap_at_one_k_point_ev": 1.901, "largest_force_left_ev_angstrom": 0.129, "structure_from_learned_potential": {"lattice_angstrom": [[9.567, 5.524, 0.0], [-9.567, 5.524, 0.0], [0.0, 0.0, 46.46]], "sites_fractional": [["Ga", 0.9977, 0.4951, 0.5968], ["Ga", 0.1623, 0.8331, 0.6062], ["Ga", 0.0016, 0.9957, 0.6025], ["Ga", 0.1643, 0.3276, 0.6069], ["Ga", 0.3354, 0.6665, 0.5956], ["Ga", 0.3339, 0.1674, 0.6062], ["Ga", 0.502, 0.501, 0.606], ["Ga", 0.6679, 0.8335, 0.6011], ["Ga", 0.4945, 0.9984, 0.6039], ["Ga", 0.669, 0.3279, 0.6072], ["Ga", 0.8334, 0.6666, 0.6016], ["Ga", 0.8281, 0.1554, 0.6071], ["N", 0.1657, 0.6656, 0.5907], ["N", 0.3275, 0.9979, 0.5906], ["N", 0.1699, 0.1685, 0.5904], ["N", 0.3317, 0.4964, 0.5912], ["N", 0.4987, 0.8344, 0.5884], ["N", 0.5039, 0.3341, 0.5921], ["N", 0.6636, 0.6633, 0.5891], ["N", 0.836, 0.0001, 0.5893], ["N", 0.6663, 0.1624, 0.5912], ["N", 0.8311, 0.4947, 0.5899], ["N", 0.0013, 0.829, 0.5885], ["N", 0.9965, 0.3266, 0.5916], ["Ga", 0.1662, 0.6687, 0.5466], ["Ga", 0.3323, 0.0004, 0.5487], ["Ga", 0.168, 0.1668, 0.5486], ["Ga", 0.3334, 0.4966, 0.5478], ["Ga", 0.502, 0.836, 0.5465], ["Ga", 0.5006, 0.3329, 0.5493], ["Ga", 0.6656, 0.6656, 0.5476], ["Ga", 0.8345, 0.001, 0.5478], ["Ga", 0.6673, 0.1668, 0.5489], ["Ga", 0.8304, 0.4986, 0.5473], ["Ga", 0.0006, 0.8334, 0.5474], ["Ga", 0.9994, 0.3294, 0.5481], ["N", 0.0, 0.5, 0.5342], ["N", 0.1667, 0.8333, 0.5342], ["N", 0.0, 0.0, 0.5342], ["N", 0.1667, 0.3333, 0.5342], ["N", 0.3333, 0.6667, 0.5342], ["N", 0.3333, 0.1667, 0.5342], ["N", 0.5, 0.5, 0.5342], ["N", 0.6667, 0.8333, 0.5342], ["N", 0.5, 0.0, 0.5342], ["N", 0.6667, 0.3333, 0.5342], ["N", 0.8333, 0.6667, 0.5342], ["N", 0.8333, 0.1667, 0.5342], ["Ga", 0.0, 0.5, 0.4921], ["Ga", 0.1667, 0.8333, 0.4921], ["Ga", 0.0, 0.0, 0.4921], ["Ga", 0.1667, 0.3333, 0.4921], ["Ga", 0.3333, 0.6667, 0.4921], ["Ga", 0.3333, 0.1667, 0.4921], ["Ga", 0.5, 0.5, 0.4921], ["Ga", 0.6667, 0.8333, 0.4921], ["Ga", 0.5, 0.0, 0.4921], ["Ga", 0.6667, 0.3333, 0.4921], ["Ga", 0.8333, 0.6667, 0.4921], ["Ga", 0.8333, 0.1667, 0.4921], ["N", 0.1667, 0.6667, 0.4783], ["N", 0.3333, 1.0, 0.4783], ["N", 0.1667, 0.1667, 0.4783], ["N", 0.3333, 0.5, 0.4783], ["N", 0.5, 0.8333, 0.4783], ["N", 0.5, 0.3333, 0.4783], ["N", 0.6667, 0.6667, 0.4783], ["N", 0.8333, 1.0, 0.4783], ["N", 0.6667, 0.1667, 0.4783], ["N", 0.8333, 0.5, 0.4783], ["N", 0.0, 0.8333, 0.4783], ["N", 1.0, 0.3333, 0.4783], ["Ga", 0.1667, 0.6667, 0.4362], ["Ga", 0.3333, 1.0, 0.4362], ["Ga", 0.1667, 0.1667, 0.4362], ["Ga", 0.3333, 0.5, 0.4362], ["Ga", 0.5, 0.8333, 0.4362], ["Ga", 0.5, 0.3333, 0.4362], ["Ga", 0.6667, 0.6667, 0.4362], ["Ga", 0.8333, 1.0, 0.4362], ["Ga", 0.6667, 0.1667, 0.4362], ["Ga", 0.8333, 0.5, 0.4362], ["Ga", 0.0, 0.8333, 0.4362], ["Ga", 1.0, 0.3333, 0.4362], ["N", 0.0, 0.5, 0.4224], ["N", 0.1667, 0.8333, 0.4224], ["N", 0.0, 0.0, 0.4224], ["N", 0.1667, 0.3333, 0.4224], ["N", 0.3333, 0.6667, 0.4224], ["N", 0.3333, 0.1667, 0.4224], ["N", 0.5, 0.5, 0.4224], ["N", 0.6667, 0.8333, 0.4224], ["N", 0.5, 0.0, 0.4224], ["N", 0.6667, 0.3333, 0.4224], ["N", 0.8333, 0.6667, 0.4224], ["N", 0.8333, 0.1667, 0.4224], ["Ga", 0.0, 0.5, 0.3803], ["Ga", 0.1667, 0.8333, 0.3803], ["Ga", 0.0, 0.0, 0.3803], ["Ga", 0.1667, 0.3333, 0.3803], ["Ga", 0.3333, 0.6667, 0.3803], ["Ga", 0.3333, 0.1667, 0.3803], ["Ga", 0.5, 0.5, 0.3803], ["Ga", 0.6667, 0.8333, 0.3803], ["Ga", 0.5, 0.0, 0.3803], ["Ga", 0.6667, 0.3333, 0.3803], ["Ga", 0.8333, 0.6667, 0.3803], ["Ga", 0.8333, 0.1667, 0.3803], ["N", 0.1667, 0.6667, 0.3665], ["N", 0.3333, 1.0, 0.3665], ["N", 0.1667, 0.1667, 0.3665], ["N", 0.3333, 0.5, 0.3665], ["N", 0.5, 0.8333, 0.3665], ["N", 0.5, 0.3333, 0.3665], ["N", 0.6667, 0.6667, 0.3665], ["N", 0.8333, 1.0, 0.3665], ["N", 0.6667, 0.1667, 0.3665], ["N", 0.8333, 0.5, 0.3665], ["N", 0.0, 0.8333, 0.3665], ["N", 1.0, 0.3333, 0.3665], ["H", 0.3333, 1.0, 0.3446], ["H", 0.1667, 0.1667, 0.3446], ["H", 0.3333, 0.5, 0.3446], ["H", 0.5, 0.8333, 0.3446], ["H", 0.6667, 0.6667, 0.3446], ["H", 0.6667, 0.1667, 0.3446], ["H", 0.8333, 0.5, 0.3446], ["H", 0.0, 0.8333, 0.3446], ["H", 1.0, 0.3333, 0.3446], ["Ga", 0.9893, 0.4912, 0.9972], ["Ga", 0.1666, 0.8312, 0.0086], ["Ga", 0.0061, 0.0053, 0.9963], ["Ga", 0.1664, 0.3406, 0.001], ["Ga", 0.3351, 0.6687, 0.9992], ["Ga", 0.3365, 0.1737, 0.9992], ["Ga", 0.5062, 0.5027, 0.9991], ["Ga", 0.6707, 0.8342, 0.0009], ["Ga", 0.5047, 0.0007, 0.0072], ["Ga", 0.6658, 0.3337, 0.9978], ["Ga", 0.8441, 0.6733, 0.9998], ["Ga", 0.8363, 0.1656, 0.999], ["N", 0.1624, 0.6609, 0.013], ["N", 0.3357, 0.0017, 0.0133], ["N", 0.1681, 0.1703, 0.0128], ["N", 0.3394, 0.5054, 0.0137], ["N", 0.501, 0.833, 0.0148], ["N", 0.5024, 0.3349, 0.0138], ["N", 0.674, 0.6688, 0.0137], ["N", 0.8394, 0.0006, 0.0133], ["N", 0.6693, 0.1688, 0.0137], ["N", 0.8314, 0.5, 0.0132], ["N", 0.0061, 0.8428, 0.0147], ["N", 0.9964, 0.3335, 0.0144], ["Ga", 0.1655, 0.6624, 0.0563], ["Ga", 0.3342, 0.0024, 0.0575], ["Ga", 0.1659, 0.1667, 0.0551], ["Ga", 0.3347, 0.5002, 0.0556], ["Ga", 0.5003, 0.8314, 0.057], ["Ga", 0.5012, 0.3345, 0.0555], ["Ga", 0.6673, 0.6662, 0.0556], ["Ga", 0.835, 0.0006, 0.0553], ["Ga", 0.6698, 0.1698, 0.0564], ["Ga", 0.8332, 0.4998, 0.0552], ["Ga", 0.9978, 0.8348, 0.0569], ["Ga", 0.9994, 0.3334, 0.0558], ["N", 0.0, 0.5, 0.0697], ["N", 0.1667, 0.8333, 0.0697], ["N", 0.0, 0.0, 0.0697], ["N", 0.1667, 0.3333, 0.0697], ["N", 0.3333, 0.6667, 0.0697], ["N", 0.3333, 0.1667, 0.0697], ["N", 0.5, 0.5, 0.0697], ["N", 0.6667, 0.8333, 0.0697], ["N", 0.5, 0.0, 0.0697], ["N", 0.6667, 0.3333, 0.0697], ["N", 0.8333, 0.6667, 0.0697], ["N", 0.8333, 0.1667, 0.0697], ["Ga", 0.0, 0.5, 0.1118], ["Ga", 0.1667, 0.8333, 0.1118], ["Ga", 0.0, 0.0, 0.1118], ["Ga", 0.1667, 0.3333, 0.1118], ["Ga", 0.3333, 0.6667, 0.1118], ["Ga", 0.3333, 0.1667, 0.1118], ["Ga", 0.5, 0.5, 0.1118], ["Ga", 0.6667, 0.8333, 0.1118], ["Ga", 0.5, 0.0, 0.1118], ["Ga", 0.6667, 0.3333, 0.1118], ["Ga", 0.8333, 0.6667, 0.1118], ["Ga", 0.8333, 0.1667, 0.1118], ["N", 0.1667, 0.6667, 0.1256], ["N", 0.3333, 1.0, 0.1256], ["N", 0.1667, 0.1667, 0.1256], ["N", 0.3333, 0.5, 0.1256], ["N", 0.5, 0.8333, 0.1256], ["N", 0.5, 0.3333, 0.1256], ["N", 0.6667, 0.6667, 0.1256], ["N", 0.8333, 1.0, 0.1256], ["N", 0.6667, 0.1667, 0.1256], ["N", 0.8333, 0.5, 0.1256], ["N", 0.0, 0.8333, 0.1256], ["N", 1.0, 0.3333, 0.1256], ["Ga", 0.1667, 0.6667, 0.1677], ["Ga", 0.3333, 1.0, 0.1677], ["Ga", 0.1667, 0.1667, 0.1677], ["Ga", 0.3333, 0.5, 0.1677], ["Ga", 0.5, 0.8333, 0.1677], ["Ga", 0.5, 0.3333, 0.1677], ["Ga", 0.6667, 0.6667, 0.1677], ["Ga", 0.8333, 1.0, 0.1677], ["Ga", 0.6667, 0.1667, 0.1677], ["Ga", 0.8333, 0.5, 0.1677], ["Ga", 0.0, 0.8333, 0.1677], ["Ga", 1.0, 0.3333, 0.1677], ["N", 0.0, 0.5, 0.1815], ["N", 0.1667, 0.8333, 0.1815], ["N", 0.0, 0.0, 0.1815], ["N", 0.1667, 0.3333, 0.1815], ["N", 0.3333, 0.6667, 0.1815], ["N", 0.3333, 0.1667, 0.1815], ["N", 0.5, 0.5, 0.1815], ["N", 0.6667, 0.8333, 0.1815], ["N", 0.5, 0.0, 0.1815], ["N", 0.6667, 0.3333, 0.1815], ["N", 0.8333, 0.6667, 0.1815], ["N", 0.8333, 0.1667, 0.1815], ["Ga", 0.0, 0.5, 0.2236], ["Ga", 0.1667, 0.8333, 0.2236], ["Ga", 0.0, 0.0, 0.2236], ["Ga", 0.1667, 0.3333, 0.2236], ["Ga", 0.3333, 0.6667, 0.2236], ["Ga", 0.3333, 0.1667, 0.2236], ["Ga", 0.5, 0.5, 0.2236], ["Ga", 0.6667, 0.8333, 0.2236], ["Ga", 0.5, 0.0, 0.2236], ["Ga", 0.6667, 0.3333, 0.2236], ["Ga", 0.8333, 0.6667, 0.2236], ["Ga", 0.8333, 0.1667, 0.2236], ["N", 0.1667, 0.6667, 0.2374], ["N", 0.3333, 1.0, 0.2374], ["N", 0.1667, 0.1667, 0.2374], ["N", 0.3333, 0.5, 0.2374], ["N", 0.5, 0.8333, 0.2374], ["N", 0.5, 0.3333, 0.2374], ["N", 0.6667, 0.6667, 0.2374], ["N", 0.8333, 1.0, 0.2374], ["N", 0.6667, 0.1667, 0.2374], ["N", 0.8333, 0.5, 0.2374], ["N", 0.0, 0.8333, 0.2374], ["N", 1.0, 0.3333, 0.2374], ["H", 0.3333, 1.0, 0.2593], ["H", 0.1667, 0.1667, 0.2593], ["H", 0.3333, 0.5, 0.2593], ["H", 0.5, 0.8333, 0.2593], ["H", 0.6667, 0.6667, 0.2593], ["H", 0.6667, 0.1667, 0.2593], ["H", 0.8333, 0.5, 0.2593], ["H", 0.0, 0.8333, 0.2593], ["H", 1.0, 0.3333, 0.2593], ["O", 0.1549, 0.3262, 0.6458], ["Y", 0.6995, 0.9763, 0.8], ["O", 0.0389, 0.3964, 0.7656], ["Y", 0.844, 0.303, 0.6757], ["O", 0.0082, 0.515, 0.6761], ["Y", 0.5262, 0.3513, 0.6717], ["O", 0.5595, 0.8823, 0.7589], ["O", 0.204, 0.2518, 0.7763], ["O", 0.9376, 0.1764, 0.903], ["O", 0.8978, 0.9956, 0.758], ["O", 0.0825, 0.877, 0.78], ["O", 0.0801, 0.5163, 0.8322], ["Y", 0.9243, 0.1941, 0.7436], ["O", 0.0483, 0.7097, 0.7211], ["O", 0.8206, 0.1346, 0.647], ["O", 0.3986, 0.5473, 0.8116], ["Y", 0.0375, 0.6259, 0.8712], ["Y", 0.6899, 0.6996, 0.6671], ["O", 0.4494, 0.1087, 0.8611], ["O", 0.1557, 0.8126, 0.6459], ["O", 0.5907, 0.0679, 0.9161], ["Y", 0.0328, 0.5053, 0.7254], ["O", 0.7167, 0.5384, 0.6921], ["O", 0.2669, 0.1154, 0.8208], ["O", 0.4027, 0.6938, 0.8722], ["Y", 0.0027, 0.2943, 0.861], ["O", 0.6973, 0.3692, 0.9035], ["O", 0.2602, 0.595, 0.7245], ["La", 0.0357, 0.044, 0.8071], ["O", 0.5653, 0.2763, 0.8104], ["O", 0.8144, 0.3143, 0.8478], ["O", 0.0418, 0.3063, 0.7042], ["O", 0.0158, 0.9807, 0.6404], ["Y", 0.6909, 0.8399, 0.731], ["La", 0.3196, 0.8239, 0.7426], ["Y", 0.3113, 0.9897, 0.6707], ["O", 0.338, 0.6933, 0.9603], ["O", 0.1616, 0.3679, 0.9627], ["Y", 0.4225, 0.0524, 0.812], ["O", 0.008, 0.4452, 0.8965], ["La", 0.6983, 0.4719, 0.7387], ["Y", 0.494, 0.6635, 0.9359], ["O", 0.5721, 0.4846, 0.845], ["O", 0.3409, 0.1749, 0.9603], ["O", 0.1847, 0.7333, 0.9107], ["O", 0.7485, 0.0602, 0.7091], ["Y", 0.6058, 0.1186, 0.7351], ["O", 0.0191, 0.989, 0.8611], ["Y", 0.4899, 0.1944, 0.9259], ["Y", 0.3371, 0.6959, 0.828], ["Y", 0.4084, 0.4923, 0.8726], ["O", 0.5302, 0.2511, 0.7134], ["O", 0.6617, 0.3233, 0.9587], ["Y", 0.3963, 0.3391, 0.8099], ["O", 0.9294, 0.7207, 0.8996], ["O", 0.5493, 0.7429, 0.6943], ["O", 0.2623, 0.0171, 0.9091], ["La", 0.8175, 0.9786, 0.9299], ["O", 0.4687, 0.977, 0.6425], ["O", 0.4954, 0.4248, 0.7667], ["O", 0.9058, 0.7053, 0.9622], ["O", 0.4976, 0.5098, 0.646], ["La", 0.2118, 0.2486, 0.932], ["O", 0.8257, 0.1471, 0.9603], ["O", 0.3098, 0.4846, 0.9147], ["O", 0.2171, 0.8044, 0.8441], ["O", 0.6876, 0.3224, 0.6467], ["Y", 0.0629, 0.7002, 0.8044], ["O", 0.1708, 0.017, 0.7069], ["La", 0.3257, 0.1996, 0.7393], ["O", 0.8297, 0.6591, 0.64], ["O", 0.809, 0.3317, 0.7227], ["La", 0.034, 0.1059, 0.6762], ["La", 0.4043, 0.9034, 0.8861], ["O", 0.9664, 0.4718, 0.9579], ["Y", 0.1577, 0.5412, 0.9329], ["O", 0.8638, 0.8527, 0.6972], ["La", 0.7337, 0.5556, 0.9314], ["Y", 0.8756, 0.3478, 0.8025], ["Y", 0.6306, 0.3216, 0.8578], ["La", 0.292, 0.4959, 0.6804], ["O", 0.5131, 0.9197, 0.8238], ["O", 0.8656, 0.5323, 0.7825], ["O", 0.6553, 0.8294, 0.9622], ["Y", 0.985, 0.8576, 0.7379], ["O", 0.7472, 0.1663, 0.7732], ["O", 0.4066, 0.3052, 0.8977], ["O", 0.8965, 0.665, 0.8384], ["O", 0.5288, 0.5168, 0.9596], ["Y", 0.6051, 0.9471, 0.671], ["La", 0.7087, 0.6147, 0.8024], ["Y", 0.9717, 0.6873, 0.6738], ["O", 0.7719, 0.8345, 0.8195], ["O", 0.3533, 0.1735, 0.6461], ["Y", 0.0864, 0.8437, 0.9307], ["O", 0.6501, 0.8321, 0.6394], ["O", 0.4467, 0.9597, 0.7019], ["Y", 0.2488, 0.1187, 0.8683], ["O", 0.412, 0.0542, 0.7623], ["O", 0.6699, 0.7222, 0.9039], ["O", 0.2244, 0.3109, 0.8543], ["O", 0.9131, 0.1623, 0.8183], ["La", 0.2828, 0.4915, 0.7674], ["O", 0.7568, 0.7011, 0.7527], ["Y", 0.8358, 0.7913, 0.865], ["O", 0.2452, 0.6945, 0.7839], ["O", 0.3536, 0.3577, 0.701], ["O", 0.0212, 0.0056, 0.9558], ["Y", 0.8238, 0.2872, 0.9263]]}, "structure_after_r2scan": {"lattice_angstrom": [[9.567, 5.524, 0.0], [-9.567, 5.524, 0.0], [0.0, 0.0, 46.46]], "sites_fractional": [["Ga", 0.9971, 0.4951, 0.5979], ["Ga", 0.1611, 0.8319, 0.6063], ["Ga", 0.0035, 0.9965, 0.6034], ["Ga", 0.1627, 0.3271, 0.6069], ["Ga", 0.3356, 0.6668, 0.5963], ["Ga", 0.3334, 0.1674, 0.6061], ["Ga", 0.5008, 0.5007, 0.606], ["Ga", 0.6679, 0.8338, 0.6017], ["Ga", 0.4926, 0.9976, 0.6042], ["Ga", 0.6674, 0.3276, 0.6072], ["Ga", 0.8321, 0.6675, 0.6019], ["Ga", 0.8272, 0.1554, 0.6074], ["N", 0.1653, 0.6651, 0.5906], ["N", 0.3262, 0.9973, 0.5905], ["N", 0.17, 0.1692, 0.5903], ["N", 0.3306, 0.4962, 0.591], ["N", 0.4989, 0.8346, 0.5886], ["N", 0.5034, 0.3343, 0.5918], ["N", 0.6626, 0.6638, 0.5891], ["N", 0.837, 0.0001, 0.5898], ["N", 0.6649, 0.1617, 0.5913], ["N", 0.8309, 0.4957, 0.5902], ["N", 0.0007, 0.8293, 0.5886], ["N", 0.995, 0.3266, 0.5914], ["Ga", 0.166, 0.6685, 0.547], ["Ga", 0.3321, 0.0004, 0.5489], ["Ga", 0.1679, 0.1669, 0.5488], ["Ga", 0.3332, 0.4967, 0.5481], ["Ga", 0.5019, 0.836, 0.5469], ["Ga", 0.5006, 0.333, 0.5495], ["Ga", 0.6655, 0.6658, 0.5479], ["Ga", 0.8348, 0.001, 0.5483], ["Ga", 0.667, 0.1665, 0.5492], ["Ga", 0.8306, 0.4988, 0.5478], ["Ga", 0.0006, 0.8336, 0.5478], ["Ga", 0.9991, 0.3297, 0.5484], ["N", 0.0, 0.5, 0.5342], ["N", 0.1667, 0.8333, 0.5342], ["N", 0.0, 0.0, 0.5342], ["N", 0.1667, 0.3333, 0.5342], ["N", 0.3333, 0.6667, 0.5342], ["N", 0.3333, 0.1667, 0.5342], ["N", 0.5, 0.5, 0.5342], ["N", 0.6667, 0.8333, 0.5342], ["N", 0.5, 0.0, 0.5342], ["N", 0.6667, 0.3333, 0.5342], ["N", 0.8333, 0.6667, 0.5342], ["N", 0.8333, 0.1667, 0.5342], ["Ga", 0.0, 0.5, 0.4921], ["Ga", 0.1667, 0.8333, 0.4921], ["Ga", 0.0, 0.0, 0.4921], ["Ga", 0.1667, 0.3333, 0.4921], ["Ga", 0.3333, 0.6667, 0.4921], ["Ga", 0.3333, 0.1667, 0.4921], ["Ga", 0.5, 0.5, 0.4921], ["Ga", 0.6667, 0.8333, 0.4921], ["Ga", 0.5, 0.0, 0.4921], ["Ga", 0.6667, 0.3333, 0.4921], ["Ga", 0.8333, 0.6667, 0.4921], ["Ga", 0.8333, 0.1667, 0.4921], ["N", 0.1667, 0.6667, 0.4783], ["N", 0.3333, 1.0, 0.4783], ["N", 0.1667, 0.1667, 0.4783], ["N", 0.3333, 0.5, 0.4783], ["N", 0.5, 0.8333, 0.4783], ["N", 0.5, 0.3333, 0.4783], ["N", 0.6667, 0.6667, 0.4783], ["N", 0.8333, 1.0, 0.4783], ["N", 0.6667, 0.1667, 0.4783], ["N", 0.8333, 0.5, 0.4783], ["N", 0.0, 0.8333, 0.4783], ["N", 1.0, 0.3333, 0.4783], ["Ga", 0.1667, 0.6667, 0.4362], ["Ga", 0.3333, 1.0, 0.4362], ["Ga", 0.1667, 0.1667, 0.4362], ["Ga", 0.3333, 0.5, 0.4362], ["Ga", 0.5, 0.8333, 0.4362], ["Ga", 0.5, 0.3333, 0.4362], ["Ga", 0.6667, 0.6667, 0.4362], ["Ga", 0.8333, 1.0, 0.4362], ["Ga", 0.6667, 0.1667, 0.4362], ["Ga", 0.8333, 0.5, 0.4362], ["Ga", 0.0, 0.8333, 0.4362], ["Ga", 1.0, 0.3333, 0.4362], ["N", 0.0, 0.5, 0.4224], ["N", 0.1667, 0.8333, 0.4224], ["N", 0.0, 0.0, 0.4224], ["N", 0.1667, 0.3333, 0.4224], ["N", 0.3333, 0.6667, 0.4224], ["N", 0.3333, 0.1667, 0.4224], ["N", 0.5, 0.5, 0.4224], ["N", 0.6667, 0.8333, 0.4224], ["N", 0.5, 0.0, 0.4224], ["N", 0.6667, 0.3333, 0.4224], ["N", 0.8333, 0.6667, 0.4224], ["N", 0.8333, 0.1667, 0.4224], ["Ga", 0.0, 0.5, 0.3803], ["Ga", 0.1667, 0.8333, 0.3803], ["Ga", 0.0, 0.0, 0.3803], ["Ga", 0.1667, 0.3333, 0.3803], ["Ga", 0.3333, 0.6667, 0.3803], ["Ga", 0.3333, 0.1667, 0.3803], ["Ga", 0.5, 0.5, 0.3803], ["Ga", 0.6667, 0.8333, 0.3803], ["Ga", 0.5, 0.0, 0.3803], ["Ga", 0.6667, 0.3333, 0.3803], ["Ga", 0.8333, 0.6667, 0.3803], ["Ga", 0.8333, 0.1667, 0.3803], ["N", 0.1667, 0.6667, 0.3665], ["N", 0.3333, 1.0, 0.3665], ["N", 0.1667, 0.1667, 0.3665], ["N", 0.3333, 0.5, 0.3665], ["N", 0.5, 0.8333, 0.3665], ["N", 0.5, 0.3333, 0.3665], ["N", 0.6667, 0.6667, 0.3665], ["N", 0.8333, 1.0, 0.3665], ["N", 0.6667, 0.1667, 0.3665], ["N", 0.8333, 0.5, 0.3665], ["N", 0.0, 0.8333, 0.3665], ["N", 1.0, 0.3333, 0.3665], ["H", 0.3333, 1.0, 0.3446], ["H", 0.1667, 0.1667, 0.3446], ["H", 0.3333, 0.5, 0.3446], ["H", 0.5, 0.8333, 0.3446], ["H", 0.6667, 0.6667, 0.3446], ["H", 0.6667, 0.1667, 0.3446], ["H", 0.8333, 0.5, 0.3446], ["H", 0.0, 0.8333, 0.3446], ["H", 1.0, 0.3333, 0.3446], ["Ga", 0.9881, 0.4912, 0.997], ["Ga", 0.1656, 0.8313, 0.008], ["Ga", 0.0052, 0.0058, 0.9965], ["Ga", 0.1655, 0.3407, 0.0005], ["Ga", 0.3338, 0.6687, 0.999], ["Ga", 0.3353, 0.1756, 0.9988], ["Ga", 0.5051, 0.5038, 0.9985], ["Ga", 0.6691, 0.8345, 0.0006], ["Ga", 0.5042, 0.0012, 0.0064], ["Ga", 0.6646, 0.3344, 0.9976], ["Ga", 0.8429, 0.6735, 0.9996], ["Ga", 0.8352, 0.1661, 0.9989], ["N", 0.1616, 0.6613, 0.013], ["N", 0.335, 0.0027, 0.013], ["N", 0.1672, 0.1709, 0.013], ["N", 0.3387, 0.5058, 0.0136], ["N", 0.4997, 0.8334, 0.0148], ["N", 0.5016, 0.3363, 0.0136], ["N", 0.6731, 0.6694, 0.0137], ["N", 0.8381, 0.0009, 0.0133], ["N", 0.6684, 0.1695, 0.0137], ["N", 0.8307, 0.5005, 0.0133], ["N", 0.0052, 0.8427, 0.0147], ["N", 0.996, 0.3338, 0.0143], ["Ga", 0.1653, 0.6625, 0.0559], ["Ga", 0.3342, 0.0026, 0.0569], ["Ga", 0.1657, 0.1669, 0.0549], ["Ga", 0.3347, 0.5002, 0.0553], ["Ga", 0.5001, 0.8316, 0.0566], ["Ga", 0.5011, 0.3348, 0.0552], ["Ga", 0.6672, 0.6662, 0.0553], ["Ga", 0.8348, 0.0006, 0.055], ["Ga", 0.6696, 0.1698, 0.056], ["Ga", 0.833, 0.4998, 0.0549], ["Ga", 0.9977, 0.8349, 0.0566], ["Ga", 0.9993, 0.3334, 0.0555], ["N", 0.0, 0.5, 0.0697], ["N", 0.1667, 0.8333, 0.0697], ["N", 0.0, 0.0, 0.0697], ["N", 0.1667, 0.3333, 0.0697], ["N", 0.3333, 0.6667, 0.0697], ["N", 0.3333, 0.1667, 0.0697], ["N", 0.5, 0.5, 0.0697], ["N", 0.6667, 0.8333, 0.0697], ["N", 0.5, 0.0, 0.0697], ["N", 0.6667, 0.3333, 0.0697], ["N", 0.8333, 0.6667, 0.0697], ["N", 0.8333, 0.1667, 0.0697], ["Ga", 0.0, 0.5, 0.1118], ["Ga", 0.1667, 0.8333, 0.1118], ["Ga", 0.0, 0.0, 0.1118], ["Ga", 0.1667, 0.3333, 0.1118], ["Ga", 0.3333, 0.6667, 0.1118], ["Ga", 0.3333, 0.1667, 0.1118], ["Ga", 0.5, 0.5, 0.1118], ["Ga", 0.6667, 0.8333, 0.1118], ["Ga", 0.5, 0.0, 0.1118], ["Ga", 0.6667, 0.3333, 0.1118], ["Ga", 0.8333, 0.6667, 0.1118], ["Ga", 0.8333, 0.1667, 0.1118], ["N", 0.1667, 0.6667, 0.1256], ["N", 0.3333, 1.0, 0.1256], ["N", 0.1667, 0.1667, 0.1256], ["N", 0.3333, 0.5, 0.1256], ["N", 0.5, 0.8333, 0.1256], ["N", 0.5, 0.3333, 0.1256], ["N", 0.6667, 0.6667, 0.1256], ["N", 0.8333, 1.0, 0.1256], ["N", 0.6667, 0.1667, 0.1256], ["N", 0.8333, 0.5, 0.1256], ["N", 0.0, 0.8333, 0.1256], ["N", 1.0, 0.3333, 0.1256], ["Ga", 0.1667, 0.6667, 0.1677], ["Ga", 0.3333, 1.0, 0.1677], ["Ga", 0.1667, 0.1667, 0.1677], ["Ga", 0.3333, 0.5, 0.1677], ["Ga", 0.5, 0.8333, 0.1677], ["Ga", 0.5, 0.3333, 0.1677], ["Ga", 0.6667, 0.6667, 0.1677], ["Ga", 0.8333, 1.0, 0.1677], ["Ga", 0.6667, 0.1667, 0.1677], ["Ga", 0.8333, 0.5, 0.1677], ["Ga", 0.0, 0.8333, 0.1677], ["Ga", 1.0, 0.3333, 0.1677], ["N", 0.0, 0.5, 0.1815], ["N", 0.1667, 0.8333, 0.1815], ["N", 0.0, 0.0, 0.1815], ["N", 0.1667, 0.3333, 0.1815], ["N", 0.3333, 0.6667, 0.1815], ["N", 0.3333, 0.1667, 0.1815], ["N", 0.5, 0.5, 0.1815], ["N", 0.6667, 0.8333, 0.1815], ["N", 0.5, 0.0, 0.1815], ["N", 0.6667, 0.3333, 0.1815], ["N", 0.8333, 0.6667, 0.1815], ["N", 0.8333, 0.1667, 0.1815], ["Ga", 0.0, 0.5, 0.2236], ["Ga", 0.1667, 0.8333, 0.2236], ["Ga", 0.0, 0.0, 0.2236], ["Ga", 0.1667, 0.3333, 0.2236], ["Ga", 0.3333, 0.6667, 0.2236], ["Ga", 0.3333, 0.1667, 0.2236], ["Ga", 0.5, 0.5, 0.2236], ["Ga", 0.6667, 0.8333, 0.2236], ["Ga", 0.5, 0.0, 0.2236], ["Ga", 0.6667, 0.3333, 0.2236], ["Ga", 0.8333, 0.6667, 0.2236], ["Ga", 0.8333, 0.1667, 0.2236], ["N", 0.1667, 0.6667, 0.2374], ["N", 0.3333, 1.0, 0.2374], ["N", 0.1667, 0.1667, 0.2374], ["N", 0.3333, 0.5, 0.2374], ["N", 0.5, 0.8333, 0.2374], ["N", 0.5, 0.3333, 0.2374], ["N", 0.6667, 0.6667, 0.2374], ["N", 0.8333, 1.0, 0.2374], ["N", 0.6667, 0.1667, 0.2374], ["N", 0.8333, 0.5, 0.2374], ["N", 0.0, 0.8333, 0.2374], ["N", 1.0, 0.3333, 0.2374], ["H", 0.3333, 1.0, 0.2593], ["H", 0.1667, 0.1667, 0.2593], ["H", 0.3333, 0.5, 0.2593], ["H", 0.5, 0.8333, 0.2593], ["H", 0.6667, 0.6667, 0.2593], ["H", 0.6667, 0.1667, 0.2593], ["H", 0.8333, 0.5, 0.2593], ["H", 0.0, 0.8333, 0.2593], ["H", 1.0, 0.3333, 0.2593], ["O", 0.1481, 0.3272, 0.6455], ["Y", 0.6911, 0.9757, 0.8001], ["O", 0.0287, 0.3968, 0.7663], ["Y", 0.8373, 0.301, 0.6764], ["O", 0.0013, 0.5129, 0.6762], ["Y", 0.5213, 0.3511, 0.6719], ["O", 0.5503, 0.8841, 0.7586], ["O", 0.1956, 0.2498, 0.7757], ["O", 0.9237, 0.1728, 0.9028], ["O", 0.8875, 0.9958, 0.7578], ["O", 0.0674, 0.8743, 0.7804], ["O", 0.0715, 0.5175, 0.8321], ["Y", 0.916, 0.1957, 0.7442], ["O", 0.0373, 0.709, 0.721], ["O", 0.8182, 0.1356, 0.647], ["O", 0.3774, 0.5367, 0.8132], ["Y", 0.029, 0.624, 0.8711], ["Y", 0.681, 0.6974, 0.668], ["O", 0.4425, 0.1086, 0.8609], ["O", 0.1507, 0.8049, 0.6457], ["O", 0.5803, 0.0667, 0.9166], ["Y", 0.0235, 0.5059, 0.7262], ["O", 0.7162, 0.539, 0.6915], ["O", 0.2615, 0.1166, 0.8206], ["O", 0.3957, 0.6935, 0.8724], ["Y", 0.9907, 0.2911, 0.861], ["O", 0.6916, 0.3695, 0.9033], ["O", 0.2503, 0.5941, 0.7246], ["La", 0.0291, 0.0462, 0.807], ["O", 0.5612, 0.2751, 0.8105], ["O", 0.8072, 0.318, 0.8483], ["O", 0.0336, 0.3046, 0.7044], ["O", 0.033, 0.99, 0.6409], ["Y", 0.6829, 0.8419, 0.7312], ["La", 0.3101, 0.8246, 0.7423], ["Y", 0.2994, 0.9882, 0.6703], ["O", 0.3337, 0.6925, 0.9603], ["O", 0.1591, 0.366, 0.9624], ["Y", 0.4161, 0.0519, 0.8118], ["O", 0.0014, 0.4442, 0.8967], ["La", 0.6908, 0.4727, 0.7388], ["Y", 0.4897, 0.6657, 0.9349], ["O", 0.5619, 0.4835, 0.8442], ["O", 0.3363, 0.1774, 0.9601], ["O", 0.1794, 0.7334, 0.9107], ["O", 0.7406, 0.0619, 0.7087], ["Y", 0.597, 0.1182, 0.7353], ["O", 0.0114, 0.9869, 0.8611], ["Y", 0.4839, 0.1959, 0.9253], ["Y", 0.3264, 0.6947, 0.8282], ["Y", 0.3954, 0.4888, 0.8712], ["O", 0.5246, 0.2527, 0.7132], ["O", 0.6568, 0.3232, 0.9586], ["Y", 0.3926, 0.3378, 0.8091], ["O", 0.9241, 0.7218, 0.8994], ["O", 0.5407, 0.7433, 0.6943], ["O", 0.2542, 0.0206, 0.9093], ["La", 0.8142, 0.9779, 0.93], ["O", 0.4594, 0.9711, 0.6424], ["O", 0.4891, 0.4271, 0.7667], ["O", 0.9037, 0.7045, 0.9621], ["O", 0.4946, 0.51, 0.6456], ["La", 0.2065, 0.2479, 0.9305], ["O", 0.8206, 0.1473, 0.9605], ["O", 0.3063, 0.4855, 0.9145], ["O", 0.2077, 0.8035, 0.8442], ["O", 0.686, 0.3249, 0.6465], ["Y", 0.0544, 0.6996, 0.8045], ["O", 0.1617, 0.0157, 0.7065], ["La", 0.3171, 0.1997, 0.7386], ["O", 0.8272, 0.6701, 0.6401], ["O", 0.8026, 0.3309, 0.7231], ["La", 0.0179, 0.1008, 0.6769], ["La", 0.3989, 0.904, 0.8855], ["O", 0.9639, 0.4704, 0.9581], ["Y", 0.1531, 0.5408, 0.9323], ["O", 0.8539, 0.8559, 0.6972], ["La", 0.7294, 0.5571, 0.9307], ["Y", 0.8636, 0.347, 0.8028], ["Y", 0.6221, 0.323, 0.8577], ["La", 0.2803, 0.4936, 0.6809], ["O", 0.5049, 0.9182, 0.8241], ["O", 0.8575, 0.5326, 0.782], ["O", 0.65, 0.8292, 0.9622], ["Y", 0.9757, 0.858, 0.738], ["O", 0.7373, 0.1653, 0.7733], ["O", 0.403, 0.3067, 0.8967], ["O", 0.8876, 0.6626, 0.8386], ["O", 0.5271, 0.521, 0.9593], ["Y", 0.5956, 0.9448, 0.6714], ["La", 0.7062, 0.6181, 0.8024], ["Y", 0.9634, 0.6839, 0.6741], ["O", 0.7656, 0.8363, 0.8197], ["O", 0.3573, 0.1749, 0.6454], ["Y", 0.0818, 0.8438, 0.9302], ["O", 0.6508, 0.8357, 0.6398], ["O", 0.4369, 0.9609, 0.7015], ["Y", 0.2403, 0.1165, 0.8678], ["O", 0.4024, 0.0556, 0.7621], ["O", 0.6695, 0.7272, 0.9044], ["O", 0.2072, 0.3026, 0.8564], ["O", 0.9014, 0.1616, 0.8183], ["La", 0.2721, 0.4905, 0.7681], ["O", 0.7487, 0.7025, 0.7521], ["Y", 0.8279, 0.7915, 0.8648], ["O", 0.2375, 0.6971, 0.784], ["O", 0.3503, 0.3601, 0.7006], ["O", 0.0173, 0.0049, 0.9562], ["Y", 0.8168, 0.2862, 0.9263]]}, "definitions": "The barrier for holes is the channel's valence edge less the insulator's, and that for electrons is the insulator's conduction edge less the channel's. By our own rule, the glass's valence edge passes over one filled level for every 20 anions, which in oxides usually puts it 0.2 to 0.7 eV under the highest, and with nitrogen can put it further. Its conduction edge passes over up to as many empty levels that are spread over fewer than ten atoms.", "run_times": ["r²SCAN and HSE06 on the channel's crystal (4 atoms): 11 s on 16 vCPUs (Intel Xeon).", "melt, quench and vibrations of the glass with PET-MAD, 6 runs (100 atoms): 832 to 2,597 s each on 4 vCPUs (AMD EPYC, Intel Xeon).", "r²SCAN relaxation of the glass in the DFT code, 6 runs (100 atoms): 227 to 1,230 s each on 16 vCPUs (AMD EPYC, Intel Xeon).", "levels of the glass in the DFT code, once with HSE06 and twice with dielectric-dependent PBE0, 6 runs (100 atoms): 257 to 432 s each on 16 vCPUs (AMD EPYC, Intel Xeon).", "melt and quench of the insulator on the channel with PET-MAD, 10 runs (277 atoms): 677 to 1,670 s each on 16 vCPUs (AMD EPYC, Intel Xeon).", "r²SCAN relaxation of the stack in the DFT code, 10 runs (367 atoms): 341 to 1,315 s each on 16 vCPUs (Intel Xeon)."]}